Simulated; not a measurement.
{"material": "amorphous Sn₅₉Al₂₅Ga₁₆ oxide", "nominal_atomic_percent": {"Al": 8.94, "Ga": 5.72, "O": 64.22, "Sn": 21.11}, "how_its_cells_were_made": "The learned potential PET-MAD-S 1.6 cooled 6 melts of about 100 atoms (starting temperature 3200 to 4000 K) at 71 to 87 K/ps, with its pressure corrected to DFT's, to 45% of their starting temperature, and then to 300 K in a few ps. VASP, in r²SCAN+rVV10 without spin, then relaxed each glass's atoms and volume at 0 K. Springs kept the hot anions from pairing. So fast a quench leaves more disorder than a real glass has, and the composition may really crystallise or unmix.", "cell": "Number 3 of 6. One cell's values scatter about the glass's.", "atoms_in_the_cell": {"Al": 10, "Ga": 6, "O": 66, "Sn": 21}, "structure": {"method": "A learned potential's quench, last relaxed in r²SCAN+rVV10 by our DFT code.", "cubic_cell_side_angstrom": 10.665, "positions_angstrom": {"Al": [[4.73, 6.72, 6.15], [3.98, 10.4, 1.54], [3.29, 5.07, 4.45], [0.74, 3.35, 4.14], [8.84, 10.36, 1.8], [9.81, 4.73, 6.9], [9.13, 9.19, 5.89], [0.7, 3.52, 9.69], [6.01, 9.31, 0.03], [9.38, 5.16, 10.02]], "Ga": [[8.38, 7.54, 0.87], [3.62, 8.29, 8.23], [5.78, 4.21, 3.65], [8.78, 1.95, 9.92], [3.85, 1.86, 3.96], [2.26, 5.5, 7.32]], "O": [[2.65, 0.76, 0.91], [3.25, 1.49, 8.99], [2.51, 10.22, 5.24], [2.82, 6.74, 5.39], [5.06, 5.56, 4.87], [10.66, 8.29, 6.19], [7.01, 3.73, 6.8], [1.64, 9.08, 0.03], [4.23, 1.77, 5.8], [4.34, 8.48, 6.44], [10.23, 2.79, 2.91], [1.32, 1.42, 6.95], [0.44, 5.36, 9.85], [1.0, 6.92, 1.33], [3.97, 3.68, 3.48], [8.04, 8.56, 4.66], [0.57, 5.74, 6.68], [7.06, 2.63, 9.78], [5.15, 8.36, 3.86], [8.91, 1.01, 8.33], [7.61, 4.59, 3.79], [7.47, 2.78, 1.75], [8.25, 0.52, 3.28], [1.58, 3.64, 0.9], [10.42, 3.39, 8.01], [9.82, 7.79, 9.88], [8.16, 9.18, 7.41], [4.12, 5.95, 7.68], [6.3, 10.51, 5.53], [8.85, 0.27, 0.1], [4.72, 0.43, 3.04], [9.51, 8.68, 1.8], [5.13, 0.2, 0.14], [7.02, 9.72, 1.69], [2.7, 9.85, 8.08], [2.1, 7.23, 8.31], [10.1, 0.02, 5.85], [0.65, 1.72, 10.21], [5.62, 5.13, 1.9], [2.84, 9.35, 2.45], [6.13, 5.36, 9.5], [9.94, 6.32, 3.61], [2.71, 4.16, 5.98], [4.77, 3.33, 0.12], [10.33, 3.5, 5.51], [8.28, 1.9, 5.59], [1.55, 4.92, 3.72], [6.2, 2.44, 4.22], [0.28, 9.99, 8.55], [8.84, 5.35, 8.39], [8.59, 5.85, 6.05], [4.76, 3.23, 8.06], [1.94, 2.07, 3.6], [2.28, 4.04, 8.64], [7.52, 8.58, 10.16], [5.25, 8.82, 8.96], [0.06, 0.11, 2.05], [4.77, 8.5, 0.98], [8.25, 5.71, 0.53], [9.61, 3.47, 10.47], [6.35, 7.15, 6.79], [7.22, 7.2, 2.48], [3.18, 5.95, 10.66], [6.01, 0.69, 7.89], [1.23, 8.21, 3.84], [3.45, 6.35, 2.9]], "Sn": [[6.3, 1.95, 6.22], [5.22, 7.06, 2.23], [1.07, 7.25, 9.98], [9.08, 9.62, 9.19], [8.11, 6.5, 4.2], [6.13, 9.34, 7.18], [4.18, 4.72, 9.41], [0.6, 6.73, 4.97], [1.19, 10.0, 6.67], [0.9, 8.9, 1.99], [8.25, 2.57, 3.58], [3.0, 2.53, 7.22], [1.06, 1.82, 1.7], [3.18, 8.66, 4.32], [6.74, 4.14, 0.53], [7.05, 5.48, 7.62], [9.93, 1.84, 6.78], [1.86, 0.19, 9.68], [6.55, 10.02, 3.61], [2.19, 5.35, 1.68], [5.22, 1.75, 9.51]]}}, "density": {"method": "The volume that VASP's r²SCAN+rVV10 gave after the learned potential's quench.", "known_error": "It was 4% from the measured density (root mean square) in 45 oxide glasses and dense films.", "g_per_cm3": 5.8}, "thermal_conductivity": {"method": "Calculated by the harmonic theory of Allen and Feldman, in r²SCAN+rVV10 without spin, by our plane-wave PAW DFT code. That relaxed the cell's atoms again at its volume, to 0.003 eV/Å, and found its force constants by perturbation theory, at 500 eV and Γ. They were interpolated to 4×4×4 wavevectors, with the long-ranged forces of the Born charges. A mode's diffusivity sums its couplings to the others by the heat flux, and we gave that sum's delta function a Gaussian's standard deviation of 1.2 meV, which is four spacings of the lower half of the modes. The modes have Bose–Einstein statistics, and the structure is frozen at every temperature. Anharmonicity, the long free paths of sound waves, any electrons' heat and a film's interfaces are left out.", "known_error": "It usually reads low, and it failed its check on films. For about 55 bulk oxide glasses at room temperature, it gave a median 0.8 of the measured value, and 0.65 to 1.1 for eight in ten. About a quarter of those were measured as diffusivities, which we multiplied by our own heat capacities. For 19 oxide and nitride films the median was 0.8 too, but that range was 0.5 to 1.6, and it predicted the changes between one laboratory's films no better than assuming none. In–Zn and In–Ga–Zn oxides read 0.45 to 0.75, and no oxide of Hf or Zr could be checked. Other temperatures are nearly unchecked, and the cold values can be much lower still, as Si₃N₄'s was at 100 K.", "at_300_k_w_per_m_k": 0.86, "along_x_y_and_z_at_300_k_w_per_m_k": [0.872, 0.853, 0.854], "by_temperature_w_per_m_k": {"100 K": 0.423, "150 K": 0.588, "200 K": 0.708, "250 K": 0.796, "300 K": 0.86, "400 K": 0.94, "500 K": 0.984, "600 K": 1.01}}, "dielectric_response": {"method": "Perturbation theory in r²SCAN+rVV10 by our DFT code, on a shifted 2×2×2 mesh, with the ions' part from the harmonic modes at Γ. One soft mode can dominate that part in a cell.", "known_error": "These weren't themselves checked against measurements. In 356 oxide cells both constants were a median 2% above those of a method in VASP, whose static constant erred by about 25% against measured oxides. That one was 1.6 to 1.8 times too high for five of nine films with much La or Zr, and only 0.4 to 0.6 of the four highest measured constants, those of Nb₂O₅, SrTa₂O₆, LaLuO₃ and a bismuth borate.", "electronic_dielectric_constant": 3.91, "static_dielectric_constant": 13.2, "mean_born_charges_e": {"Al": 2.96, "Ga": 3.08, "O": -2.03, "Sn": 4.09}}, "run_times": ["r²SCAN+rVV10 relaxation, perturbation theory with a field and Allen–Feldman sums in our DFT code (103 atoms): 709 s on 16 vCPUs (AMD EPYC)."]}